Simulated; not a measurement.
{"material": "Ni₂Ga₃ on Si(111)", "family": "metallic compounds on silicon and germanium", "design": {"semiconductor": "Si", "face": "(111)", "contact": "Ni2Ga3"}, "name": "Ni₂Ga₃ on Si(111)", "semiconductor": "Si", "semiconductor_face": "(111)", "contact": "Ni2Ga3", "contact_structure": "relaxed from COD 7221118", "contact_space_group": "P-3m1", "spin": "none, so any magnetic order is left out", "terminating_element": null, "segregated_element": null, "method": "Periodic cells of alternating semiconductor and contact, each with two interfaces and its own orientation of the contact, which takes the strain. The learned potential PET-MAD chose each cell's endings and arrangement. Our DFT code then relaxed all but the semiconductor's middle in r²SCAN (PAW, 480 eV). A barrier joins r²SCAN's Fermi level to the bulk's HSE06 band edges through the electrostatic potential in that middle, with spin–orbit coupling in the valence edge. It and the interface energy are means of the cell's two interfaces. The interface energy is against the bulk semiconductor and the strained contact, whose strain energy is the learned potential's, at the chemical potentials given, which are in the middle of any range that is left free, and against the pure element for any added atoms. That with no reservoir has each cell at the potentials that favour it least, of those that the two crystals allow. A relaxation has settled once its forces are under 0.12 eV/Å and the next step promises under 0.03 eV, or once they are under 0.35 eV/Å and two steps have gained under 0.03 eV.", "check_against_measurements": {"summary": "This method failed its comparison with measurements on such contacts. Against published barriers of 12 compound contacts on Si and Ge, half of them sputtered nitrides and most with one reading, it was 0.30 eV off (root mean square). The difference between two contacts was 0.36 eV off, which is worse than the 0.26 eV of predicting none, and had the right sign in only 7 of 18 pairs that differ by 0.2 eV or more. Three of the nitrides, including the worst miss, had an amorphous layer at the interface, which the calculation lacks, but it fails without them too. SiGe and interface energies are unchecked. So these values are this method's, and aren't known to be a real contact's.", "properties": {}}, "notes": ["every interface is clean and at 0 K; the search lets the outer 3 to 4 Å of each crystal mix, which for a reactive metal can take up most or all of the contact, as that may be only 11 Å thick", "the search is short and can miss the lowest arrangement, and the barriers have no image lowering or band bending", "the k-mesh is shifted to leave out the zone's centre, so states at a band's very edge aren't sampled; a negative barrier means that the Fermi level lies in the band, and its size is rough", "VASP supplied the band edges' small steps from the k-mesh to the true extrema, and the spin–orbit shift"], "electron_barrier_eV": 0.55, "hole_barrier_eV": 0.57, "hse06_band_gap_eV": 1.12, "interface_energy_J_per_m2": 0.55, "interface_energy_with_no_reservoir_J_per_m2": 1.08, "values_are": "means over the cells", "cells_without_a_result": 0, "barrier_standard_error_eV": 0.08, "barrier_standard_error_is": "from the 0.14 eV by which such a contact's cells usually scatter", "chemical_potentials_against_the_elements_eV": {"Si": 0.0, "Ni": -0.53, "Ga": -0.35}, "cells": [{"contact_face": "(0001)", "contact_strains_percent": [-4.4, -4.4], "area_angstrom2": 38.4, "formula": "Ga27Ni24Si48", "electron_barrier_eV": 0.42, "hole_barrier_eV": 0.7, "interface_energy_J_per_m2": 0.42, "depth_of_the_deepest_atom_whose_bonding_differs_from_the_bulks_angstrom": 3.9, "k_mesh": [6, 6, 1], "largest_force_eV_per_angstrom": 0.048, "relaxation_settled": true, "thickest_mixed_layer_angstrom": 0.8, "contact_atoms": 51, "contact_atoms_over_3.6_angstrom_from_the_semiconductors": 33, "structure_from_the_learned_potential": {"lattice_angstrom": [[0.0, 6.662, 0.0], [-5.77, -3.331, 0.0], [-0.554, -0.14, 40.737]], "species": ["Ga", "Ga", "Ga", "Ni", "Ni", "Ni", "Ga", "Ga", "Ga", "Ni", "Ni", "Ni", "Si", "Si", "Si", "Ni", "Si", "Si", "Si", "Si", "Si", "Si", "Si", "Si", "Si", "Si", "Si", "Si", "Si", "Si", "Si", "Si", "Si", "Si", "Si", "Si", "Si", "Si", "Si", "Si", "Si", "Si", "Si", "Si", "Si", "Si", "Si", "Si", "Si", "Si", "Si", "Si", "Si", "Si", "Si", "Si", "Si", "Si", "Ni", "Ni", "Si", "Si", "Si", "Ni", "Ni", "Ni", "Ga", "Ga", "Ga", "Ga", "Ga", "Ga", "Ni", "Ni", "Ni", "Ga", "Ga", "Ga", "Ni", "Ni", "Ni", "Ga", "Ga", "Ga", "Ga", "Ga", "Ga", "Ni", "Ni", "Ni", "Ga", "Ga", "Ga", "Ni", "Ni", "Ni", "Ga", "Ga", "Ga"], "cartesian_positions_angstrom": [[-1.918, 5.368, -14.045], [-5.76, -1.276, -14.042], [-3.845, 2.056, -14.042], [-5.728, 3.143, -13.003], [-3.878, -0.188, -13.004], [-1.918, 3.204, -12.978], [-1.918, 0.934, -12.43], [-3.846, 4.266, -12.11], [-5.759, 0.935, -12.108], [-1.917, 5.43, -11.466], [-3.777, 2.014, -11.428], [-0.059, 2.013, -11.426], [-3.884, -0.209, -10.603], [-5.72, 3.122, -10.602], [-1.918, 3.175, -10.563], [-1.917, 0.838, -9.882], [-3.829, 0.038, -8.261], [-0.003, 0.036, -8.259], [-1.917, 3.399, -8.232], [-1.916, 1.178, -7.458], [-5.755, 1.157, -7.464], [-3.849, -2.172, -7.464], [-1.923, 1.11, -5.104], [-3.846, -2.221, -5.104], [0.0, 4.442, -5.104], [0.0, 2.221, -4.318], [-1.923, -1.11, -4.318], [-3.846, 2.221, -4.318], [0.0, 2.221, -1.963], [-1.923, -1.11, -1.963], [-3.846, 2.221, -1.963], [-3.846, 0.0, -1.178], [0.0, 6.662, -1.178], [-1.923, 3.331, -1.178], [-3.846, 0.0, 1.178], [0.0, 6.662, 1.178], [-1.923, 3.331, 1.178], [-1.923, 1.11, 1.963], [-3.846, -2.221, 1.963], [0.0, 4.442, 1.963], [-1.923, 1.11, 4.318], [-3.846, -2.221, 4.318], [0.0, 4.442, 4.318], [0.0, 2.221, 5.104], [-1.923, -1.11, 5.104], [-3.846, 2.221, 5.104], [-1.932, 5.548, 7.46], [-0.022, 2.211, 7.464], [-3.867, 2.208, 7.464], [-1.95, 3.328, 8.238], [-3.863, -0.021, 8.239], [-5.78, 3.326, 8.259], [-3.696, 0.082, 10.599], [-1.785, 3.436, 10.599], [-5.653, -3.254, 10.61], [-1.8, 1.208, 11.372], [-5.631, 1.183, 11.372], [-3.759, -2.163, 11.439], [-2.498, 3.03, 12.904], [-4.393, -0.348, 12.905], [-0.543, 4.174, 13.646], [-2.427, 0.774, 13.647], [-4.414, 4.114, 13.754], [-4.36, 1.88, 14.278], [-0.552, 1.947, 14.28], [-2.482, 5.23, 14.295], [-0.551, 6.343, 15.231], [-2.469, 3.004, 15.381], [-4.402, -0.31, 15.381], [-4.406, 1.911, 16.753], [-0.547, 1.889, 16.753], [-2.459, 5.241, 16.754], [-0.545, 6.347, 17.757], [-4.394, -0.316, 17.799], [-2.471, 3.015, 17.799], [-2.467, 0.792, 18.538], [-0.547, 4.13, 18.538], [-4.397, 4.124, 18.539], [-0.548, 1.907, 19.273], [-4.392, 1.904, 19.274], [-2.472, 5.236, 19.272], [-0.547, 6.347, 20.317], [-4.395, -0.316, 20.327], [-2.471, 3.016, 20.327], [-0.548, 1.904, 21.718], [-4.395, 1.907, 21.718], [-2.469, 5.239, 21.718], [-0.546, 6.348, 22.768], [-4.395, -0.314, 22.769], [-2.471, 3.02, 22.769], [-2.471, 0.796, 23.503], [-0.547, 4.128, 23.511], [-4.395, 4.128, 23.511], [-0.552, 1.907, 24.249], [-4.39, 1.907, 24.249], [-2.471, 5.24, 24.25], [-0.547, 6.35, 25.292], [-4.396, -0.312, 25.292], [-2.471, 3.017, 25.298]]}, "structure_relaxed_in_r2scan": {"lattice_angstrom": [[0.0, 6.662, 0.0], [-5.77, -3.331, 0.0], [-0.583, -0.128, 40.807]], "species": ["Ga", "Ga", "Ga", "Ni", "Ni", "Ni", "Ga", "Ga", "Ga", "Ni", "Ni", "Ni", "Si", "Si", "Si", "Ni", "Si", "Si", "Si", "Si", "Si", "Si", "Si", "Si", "Si", "Si", "Si", "Si", "Si", "Si", "Si", "Si", "Si", "Si", "Si", "Si", "Si", "Si", "Si", "Si", "Si", "Si", "Si", "Si", "Si", "Si", "Si", "Si", "Si", "Si", "Si", "Si", "Si", "Si", "Si", "Si", "Si", "Si", "Ni", "Ni", "Si", "Si", "Si", "Ni", "Ni", "Ni", "Ga", "Ga", "Ga", "Ga", "Ga", "Ga", "Ni", "Ni", "Ni", "Ga", "Ga", "Ga", "Ni", "Ni", "Ni", "Ga", "Ga", "Ga", "Ga", "Ga", "Ga", "Ni", "Ni", "Ni", "Ga", "Ga", "Ga", "Ni", "Ni", "Ni", "Ga", "Ga", "Ga"], "cartesian_positions_angstrom": [[-1.926, 5.38, -14.06], [-5.772, -1.273, -14.058], [-3.858, 2.065, -14.051], [-5.748, 3.159, -13.01], [-3.883, -0.18, -13.009], [-1.929, 3.201, -12.985], [-1.927, 0.938, -12.391], [-3.852, 4.27, -12.111], [-5.764, 0.933, -12.115], [-1.916, 5.41, -11.483], [-3.801, 2.028, -11.45], [-0.044, 2.02, -11.428], [-3.874, -0.207, -10.596], [-5.719, 3.11, -10.593], [-1.91, 3.155, -10.554], [-1.904, 0.809, -9.859], [-3.844, 0.044, -8.255], [-0.011, 0.046, -8.256], [-1.927, 3.407, -8.227], [-1.924, 1.184, -7.454], [-5.762, 1.163, -7.466], [-3.855, -2.167, -7.464], [-1.923, 1.11, -5.104], [-3.846, -2.221, -5.104], [0.0, 4.442, -5.104], [0.0, 2.221, -4.318], [-1.923, -1.11, -4.318], [-3.846, 2.221, -4.318], [0.0, 2.221, -1.963], [-1.923, -1.11, -1.963], [-3.846, 2.221, -1.963], [-3.846, 0.0, -1.178], [0.0, 6.662, -1.178], [-1.923, 3.331, -1.178], [-3.846, 0.0, 1.178], [0.0, 6.662, 1.178], [-1.923, 3.331, 1.178], [-1.923, 1.11, 1.963], [-3.846, -2.221, 1.963], [0.0, 4.442, 1.963], [-1.923, 1.11, 4.318], [-3.846, -2.221, 4.318], [0.0, 4.442, 4.318], [0.0, 2.221, 5.104], [-1.923, -1.11, 5.104], [-3.846, 2.221, 5.104], [-1.92, 5.549, 7.461], [-0.008, 2.216, 7.466], [-3.85, 2.212, 7.464], [-1.928, 3.33, 8.247], [-3.843, -0.015, 8.242], [-5.759, 3.327, 8.248], [-3.634, 0.099, 10.59], [-1.721, 3.445, 10.599], [-5.59, -3.245, 10.595], [-1.727, 1.221, 11.35], [-5.558, 1.198, 11.356], [-3.693, -2.143, 11.411], [-2.514, 3.026, 12.896], [-4.388, -0.35, 12.895], [-0.571, 4.16, 13.596], [-2.424, 0.748, 13.597], [-4.437, 4.102, 13.692], [-4.362, 1.868, 14.23], [-0.558, 1.942, 14.261], [-2.497, 5.215, 14.289], [-0.558, 6.338, 15.198], [-2.472, 3.002, 15.36], [-4.421, -0.3, 15.361], [-4.431, 1.91, 16.731], [-0.567, 1.89, 16.738], [-2.485, 5.24, 16.735], [-0.567, 6.345, 17.746], [-4.409, -0.321, 17.795], [-2.495, 3.008, 17.792], [-2.477, 0.787, 18.532], [-0.562, 4.121, 18.524], [-4.41, 4.114, 18.529], [-0.555, 1.892, 19.277], [-4.406, 1.886, 19.274], [-2.481, 5.223, 19.27], [-0.555, 6.332, 20.318], [-4.401, -0.327, 20.328], [-2.479, 3.002, 20.325], [-0.571, 1.909, 21.735], [-4.42, 1.911, 21.738], [-2.494, 5.242, 21.734], [-0.57, 6.351, 22.786], [-4.414, -0.314, 22.788], [-2.49, 3.025, 22.786], [-2.487, 0.799, 23.524], [-0.56, 4.13, 23.539], [-4.41, 4.127, 23.541], [-0.563, 1.904, 24.286], [-4.397, 1.902, 24.292], [-2.48, 5.238, 24.287], [-0.555, 6.347, 25.33], [-4.405, -0.318, 25.331], [-2.48, 3.016, 25.336]]}}, {"contact_face": "(0001)", "contact_strains_percent": [-4.4, -4.4], "area_angstrom2": 38.4, "formula": "Ga21Ni19Si42", "electron_barrier_eV": 0.63, "hole_barrier_eV": 0.49, "interface_energy_J_per_m2": 0.51, "rough_electron_barriers_at_the_semiconductors_upper_and_lower_faces_from_the_field_in_its_middle_eV": [0.47, 0.78], "depth_of_the_deepest_atom_whose_bonding_differs_from_the_bulks_angstrom": 4.0, "k_mesh": [6, 6, 1], "largest_force_eV_per_angstrom": 0.078, "relaxation_settled": true, "thickest_mixed_layer_angstrom": 1.0, "contact_atoms": 40, "contact_atoms_over_3.6_angstrom_from_the_semiconductors": 21, "structure_from_the_learned_potential": {"lattice_angstrom": [[0.0, 6.662, 0.0], [-5.77, -3.331, 0.0], [-0.026, 2.386, 34.533]], "species": ["Ga", "Ga", "Ga", "Ni", "Ni", "Ni", "Ga", "Ga", "Ga", "Ni", "Ni", "Ni", "Si", "Si", "Si", "Si", "Si", "Si", "Si", "Si", "Si", "Si", "Si", "Si", "Si", "Si", "Si", "Si", "Si", "Si", "Si", "Si", "Si", "Si", "Si", "Si", "Si", "Si", "Si", "Si", "Si", "Si", "Si", "Si", "Si", "Si", "Si", "Si", "Si", "Si", "Si", "Ni", "Ni", "Si", "Si", "Si", "Ni", "Ni", "Ga", "Ga", "Ga", "Ni", "Ni", "Ni", "Ga", "Ga", "Ga", "Ga", "Ga", "Ga", "Ni", "Ni", "Ni", "Ga", "Ga", "Ga", "Ni", "Ni", "Ni", "Ga", "Ga", "Ga"], "cartesian_positions_angstrom": [[-1.923, 1.117, -14.052], [-3.845, 4.451, -14.052], [-5.768, 1.117, -14.052], [-1.922, 3.339, -13.012], [-3.846, 0.008, -13.014], [-5.769, 3.339, -13.012], [-3.846, 2.23, -12.146], [-1.923, 5.561, -12.145], [-5.769, -1.101, -12.144], [-1.922, 1.12, -11.52], [-3.845, 4.45, -11.52], [-5.769, 1.12, -11.52], [-3.845, 0.01, -10.607], [-1.922, 3.341, -10.606], [-5.768, 3.34, -10.606], [-5.762, 3.333, -8.245], [-3.839, 0.001, -8.245], [-1.916, 3.332, -8.245], [-3.839, 4.442, -7.463], [-1.917, 1.111, -7.463], [-5.763, 1.111, -7.463], [-1.923, 1.11, -5.104], [-3.846, -2.221, -5.104], [0.0, 4.442, -5.104], [0.0, 2.221, -4.318], [-1.923, -1.11, -4.318], [-3.846, 2.221, -4.318], [0.0, 2.221, -1.963], [-1.923, -1.11, -1.963], [-3.846, 2.221, -1.963], [-3.846, 0.0, -1.178], [0.0, 6.662, -1.178], [-1.923, 3.331, -1.178], [-3.846, 0.0, 1.178], [0.0, 6.662, 1.178], [-1.923, 3.331, 1.178], [-1.923, 1.11, 1.963], [-3.846, -2.221, 1.963], [0.0, 4.442, 1.963], [-1.923, 1.11, 4.318], [-3.846, -2.221, 4.318], [0.0, 4.442, 4.318], [0.0, 2.221, 5.104], [-1.923, -1.11, 5.104], [-3.846, 2.221, 5.104], [-3.852, 2.219, 7.409], [-5.78, -1.119, 7.486], [-1.929, 5.546, 7.486], [-3.856, 0.001, 8.302], [-5.768, 3.322, 8.297], [-1.94, 3.323, 8.297], [-3.872, 2.261, 9.682], [-3.879, -1.903, 9.986], [-0.011, 0.221, 10.655], [-1.974, 3.547, 10.653], [-3.869, 0.192, 10.714], [-1.975, -0.934, 11.584], [-0.003, 2.4, 11.584], [-5.613, 1.417, 12.06], [-2.125, 1.412, 12.083], [-3.873, -2.164, 12.442], [-1.828, 3.544, 13.032], [-0.143, 0.206, 13.036], [-3.875, 0.161, 13.088], [-3.873, 2.387, 14.032], [-0.023, 2.393, 14.125], [-1.953, -0.937, 14.126], [-1.946, 3.503, 15.491], [-3.872, 0.174, 15.51], [-0.028, 0.172, 15.493], [-3.871, 2.404, 16.522], [-0.025, 2.391, 16.566], [-1.949, -0.94, 16.566], [-3.872, -2.051, 17.295], [-0.02, 4.618, 17.285], [-1.954, 1.287, 17.286], [-1.944, 3.506, 18.031], [-3.872, 0.175, 18.032], [-0.03, 0.174, 18.032], [-3.872, 2.394, 19.072], [-0.026, 2.392, 19.083], [-1.949, -0.939, 19.083]]}, "structure_relaxed_in_r2scan": {"lattice_angstrom": [[0.0, 6.662, 0.0], [-5.77, -3.331, 0.0], [-0.003, 2.378, 34.587]], "species": ["Ga", "Ga", "Ga", "Ni", "Ni", "Ni", "Ga", "Ga", "Ga", "Ni", "Ni", "Ni", "Si", "Si", "Si", "Si", "Si", "Si", "Si", "Si", "Si", "Si", "Si", "Si", "Si", "Si", "Si", "Si", "Si", "Si", "Si", "Si", "Si", "Si", "Si", "Si", "Si", "Si", "Si", "Si", "Si", "Si", "Si", "Si", "Si", "Si", "Si", "Si", "Si", "Si", "Si", "Ni", "Ni", "Si", "Si", "Si", "Ni", "Ni", "Ga", "Ga", "Ga", "Ni", "Ni", "Ni", "Ga", "Ga", "Ga", "Ga", "Ga", "Ga", "Ni", "Ni", "Ni", "Ga", "Ga", "Ga", "Ni", "Ni", "Ni", "Ga", "Ga", "Ga"], "cartesian_positions_angstrom": [[-1.918, 1.112, -14.054], [-3.84, 4.447, -14.054], [-5.763, 1.113, -14.055], [-1.912, 3.33, -12.997], [-3.836, 0.001, -12.996], [-5.755, 3.331, -12.997], [-3.839, 2.223, -12.131], [-1.916, 5.555, -12.137], [-5.764, -1.108, -12.134], [-1.92, 1.115, -11.519], [-3.844, 4.447, -11.522], [-5.768, 1.115, -11.523], [-3.859, 0.013, -10.589], [-1.938, 3.347, -10.59], [-5.784, 3.343, -10.59], [-5.771, 3.336, -8.242], [-3.846, 0.006, -8.242], [-1.924, 3.337, -8.242], [-3.843, 4.444, -7.463], [-1.919, 1.114, -7.462], [-5.765, 1.113, -7.463], [-1.923, 1.11, -5.104], [-3.846, -2.221, -5.104], [0.0, 4.442, -5.104], [0.0, 2.221, -4.318], [-1.923, -1.11, -4.318], [-3.846, 2.221, -4.318], [0.0, 2.221, -1.963], [-1.923, -1.11, -1.963], [-3.846, 2.221, -1.963], [-3.846, 0.0, -1.178], [0.0, 6.662, -1.178], [-1.923, 3.331, -1.178], [-3.846, 0.0, 1.178], [0.0, 6.662, 1.178], [-1.923, 3.331, 1.178], [-1.923, 1.11, 1.963], [-3.846, -2.221, 1.963], [0.0, 4.442, 1.963], [-1.923, 1.11, 4.318], [-3.846, -2.221, 4.318], [0.0, 4.442, 4.318], [0.0, 2.221, 5.104], [-1.923, -1.11, 5.104], [-3.846, 2.221, 5.104], [-3.875, 2.206, 7.397], [-5.793, -1.119, 7.488], [-1.944, 5.544, 7.485], [-3.863, 0.006, 8.294], [-5.772, 3.317, 8.284], [-1.96, 3.321, 8.283], [-3.867, 2.241, 9.673], [-3.859, -1.916, 10.052], [0.03, 0.192, 10.646], [-1.969, 3.546, 10.642], [-3.873, 0.188, 10.699], [-1.958, -0.924, 11.589], [-0.032, 2.412, 11.586], [-5.614, 1.411, 12.074], [-2.148, 1.416, 12.051], [-3.88, -2.163, 12.449], [-1.834, 3.544, 13.028], [-0.166, 0.222, 13.013], [-3.877, 0.157, 13.087], [-3.876, 2.399, 14.033], [-0.029, 2.404, 14.124], [-1.956, -0.939, 14.127], [-1.933, 3.498, 15.506], [-3.855, 0.168, 15.523], [-0.011, 0.164, 15.503], [-3.858, 2.4, 16.524], [-0.006, 2.382, 16.578], [-1.932, -0.947, 16.58], [-3.859, -2.054, 17.326], [-0.008, 4.615, 17.308], [-1.944, 1.286, 17.303], [-1.938, 3.503, 18.076], [-3.864, 0.177, 18.076], [-0.02, 0.173, 18.082], [-3.867, 2.393, 19.108], [-0.021, 2.394, 19.118], [-1.943, -0.936, 19.118]]}}, {"contact_face": "(0001)", "contact_strains_percent": [-4.4, -4.4], "area_angstrom2": 89.7, "formula": "Ga56Ni45Si112", "electron_barrier_eV": 0.61, "hole_barrier_eV": 0.51, "interface_energy_J_per_m2": 0.72, "depth_of_the_deepest_atom_whose_bonding_differs_from_the_bulks_angstrom": 3.9, "k_mesh": [4, 4, 1], "largest_force_eV_per_angstrom": 0.056, "relaxation_settled": true, "thickest_mixed_layer_angstrom": 0.8, "contact_atoms": 101, "contact_atoms_over_3.6_angstrom_from_the_semiconductors": 70, "structure_from_the_learned_potential": {"lattice_angstrom": [[-1.923, 9.993, 0.0], [-7.693, -6.662, 0.0], [-2.898, -2.449, 38.624]], "species": ["Ga", "Ga", "Ga", "Ga", "Ga", "Ga", "Ga", "Ga", "Ga", "Ga", "Ga", "Ga", "Ga", "Ga", "Ni", "Ni", "Ni", "Ni", "Ni", "Ni", "Ni", "Si", "Si", "Si", "Si", "Si", "Si", "Si", "Ni", "Si", "Si", "Si", "Si", "Si", "Si", "Si", "Si", "Si", "Si", "Si", "Si", "Si", "Si", "Si", "Si", "Si", "Si", "Si", "Si", "Si", "Si", "Si", "Si", "Si", "Si", "Si", "Si", "Si", "Si", "Si", "Si", "Si", "Si", "Si", "Si", "Si", "Si", "Si", "Si", "Si", "Si", "Si", "Si", "Si", "Si", "Si", "Si", "Si", "Si", "Si", "Si", "Si", "Si", "Si", "Si", "Si", "Si", "Si", "Si", "Si", "Si", "Si", "Si", "Si", "Si", "Si", "Si", "Si", "Si", "Si", "Si", "Si", "Si", "Si", "Si", "Si", "Si", "Si", "Si", "Si", "Si", "Si", "Si", "Si", "Si", "Si", "Si", "Si", "Si", "Si", "Si", "Si", "Si", "Si", "Si", "Si", "Si", "Ni", "Ni", "Si", "Si", "Si", "Si", "Si", "Si", "Si", "Ni", "Ni", "Ni", "Ni", "Ni", "Ni", "Ni", "Ga", "Ga", "Ga", "Ga", "Ga", "Ga", "Ga", "Ga", "Ga", "Ga", "Ga", "Ga", "Ga", "Ga", "Ni", "Ni", "Ni", "Ni", "Ni", "Ni", "Ni", "Ga", "Ga", "Ga", "Ga", "Ga", "Ga", "Ga", "Ni", "Ni", "Ni", "Ni", "Ni", "Ni", "Ni", "Ga", "Ga", "Ga", "Ga", "Ga", "Ga", "Ga", "Ga", "Ga", "Ga", "Ga", "Ga", "Ga", "Ga", "Ni", "Ni", "Ni", "Ni", "Ni", "Ni", "Ni", "Ga", "Ga", "Ga", "Ga", "Ga", "Ga", "Ga", "Ni", "Ni", "Ni", "Ni", "Ni", "Ni", "Ni"], "cartesian_positions_angstrom": [[-7.553, -0.897, -16.597], [-3.431, 4.318, -16.596], [-3.972, 0.513, -16.588], [-4.505, -3.329, -16.522], [-2.896, 8.116, -16.504], [-7.027, 2.879, -16.496], [-0.422, 1.935, -16.489], [-6.707, -2.985, -15.197], [-2.053, 6.066, -15.125], [-2.58, 2.295, -15.086], [-5.642, 4.571, -15.066], [-6.171, 0.865, -15.067], [-3.165, -1.596, -15.045], [-9.238, 3.201, -14.99], [-3.95, 0.517, -14.222], [-7.518, -0.911, -14.216], [-3.415, 4.326, -14.202], [-4.498, -3.394, -13.956], [-2.936, 8.114, -13.942], [-7.03, 2.856, -13.897], [-0.443, 2.012, -13.876], [-5.32, -1.187, -13.618], [-1.816, 0.226, -13.575], [-8.413, 1.072, -13.566], [-4.706, 2.568, -13.553], [-4.242, 6.292, -13.558], [-5.919, -5.076, -13.536], [-1.29, 4.244, -13.377], [-6.687, -2.907, -12.804], [-5.761, 5.688, -11.569], [-7.618, 2.309, -11.563], [-1.743, -1.119, -11.538], [-7.827, -4.502, -11.528], [-3.914, 2.192, -11.35], [-1.84, 5.416, -11.332], [-5.769, -1.115, -11.293], [-3.768, 6.645, -10.689], [-3.756, -0.067, -10.635], [-5.752, 3.433, -10.638], [-7.676, 0.067, -10.625], [-9.521, 3.329, -10.613], [-5.79, -3.358, -10.607], [-1.973, 3.24, -10.505], [-3.831, 6.668, -8.289], [-3.824, -0.019, -8.266], [-5.777, 3.373, -8.265], [-9.59, 3.333, -8.256], [-7.679, 0.037, -8.259], [-5.798, -3.336, -8.24], [-1.935, 3.297, -8.18], [-5.745, 1.133, -7.48], [-3.845, -2.235, -7.478], [-7.706, -2.198, -7.468], [-1.917, 7.779, -7.465], [-3.85, 4.455, -7.461], [-7.694, 4.448, -7.446], [-1.91, 1.076, -7.445], [-7.693, -2.221, -5.104], [-1.923, 7.773, -5.104], [-5.77, 1.11, -5.104], [-7.693, 4.442, -5.104], [-1.923, 1.11, -5.104], [-3.846, 4.442, -5.104], [-3.846, -2.221, -5.104], [-5.77, -1.11, -4.318], [-7.693, 2.221, -4.318], [-3.846, 2.221, -4.318], [-5.77, 5.552, -4.318], [-7.693, -4.442, -4.318], [-1.923, 5.552, -4.318], [-1.923, -1.11, -4.318], [-5.77, -1.11, -1.963], [-7.693, 2.221, -1.963], [-3.846, 2.221, -1.963], [-5.77, 5.552, -1.963], [-7.693, -4.442, -1.963], [-1.923, 5.552, -1.963], [-1.923, -1.11, -1.963], [-3.846, 0.0, -1.178], [-5.77, 3.331, -1.178], [-1.923, 3.331, -1.178], [-3.846, 6.662, -1.178], [-5.77, -3.331, -1.178], [-7.693, 0.0, -1.178], [-1.923, 9.993, -1.178], [-3.846, 0.0, 1.178], [-5.77, 3.331, 1.178], [-1.923, 3.331, 1.178], [-3.846, 6.662, 1.178], [-5.77, -3.331, 1.178], [-7.693, 0.0, 1.178], [-1.923, 9.993, 1.178], [-1.923, 1.11, 1.963], [-3.846, 4.442, 1.963], [-7.693, -2.221, 1.963], [-1.923, 7.773, 1.963], [-3.846, -2.221, 1.963], [-5.77, 1.11, 1.963], [-7.693, 4.442, 1.963], [-1.923, 1.11, 4.318], [-3.846, 4.442, 4.318], [-7.693, -2.221, 4.318], [-1.923, 7.773, 4.318], [-3.846, -2.221, 4.318], [-5.77, 1.11, 4.318], [-7.693, 4.442, 4.318], [-7.693, -4.442, 5.104], [-1.923, 5.552, 5.104], [-5.77, -1.11, 5.104], [-7.693, 2.221, 5.104], [-1.923, -1.11, 5.104], [-3.846, 2.221, 5.104], [-5.77, 5.552, 5.104], [-7.578, 2.207, 7.444], [-5.859, -1.178, 7.442], [-5.8, 5.57, 7.481], [-1.979, 5.616, 7.476], [-3.822, 2.352, 7.463], [-7.666, -4.489, 7.501], [-2.04, -1.127, 7.505], [-1.917, 9.842, 8.053], [-4.004, 0.112, 8.03], [-7.716, 0.009, 8.224], [-1.825, 3.394, 8.246], [-5.717, 3.425, 8.44], [-3.942, 6.653, 8.432], [-5.761, -3.383, 8.454], [-7.424, -5.661, 9.908], [-3.273, -0.541, 9.97], [-1.05, -0.776, 10.411], [-0.787, 3.006, 10.387], [-4.083, 1.483, 10.515], [-4.688, -2.228, 10.472], [-7.177, 3.923, 10.467], [-3.555, 5.315, 10.496], [-7.696, 0.124, 10.567], [-4.985, 3.551, 10.789], [-4.353, 7.372, 10.888], [-6.068, -3.911, 10.846], [-1.414, 5.03, 11.171], [-8.543, 2.226, 11.148], [-5.475, -0.203, 11.179], [-1.931, 1.201, 11.197], [-5.787, 5.661, 11.934], [-2.209, 7.115, 12.027], [-6.9, -1.943, 12.026], [-6.334, 1.868, 12.026], [-2.794, 3.266, 12.072], [-7.436, -5.719, 12.257], [-3.286, -0.54, 12.299], [-4.972, 3.603, 13.464], [-6.044, -3.965, 13.481], [-4.383, 7.37, 13.5], [-1.397, 5.03, 13.562], [-8.526, 2.174, 13.566], [-5.528, -0.202, 13.577], [-1.946, 1.246, 13.613], [-7.411, -5.727, 14.624], [-5.782, 5.654, 14.457], [-6.886, -1.958, 14.56], [-2.216, 7.097, 14.558], [-3.305, -0.548, 14.647], [-6.318, 1.883, 14.544], [-2.801, 3.303, 14.567], [-7.14, 3.935, 15.326], [-3.603, 5.362, 15.326], [-4.688, -2.294, 15.32], [-7.7, 0.124, 15.314], [-1.098, -0.834, 15.344], [-4.139, 1.538, 15.344], [-8.278, -3.676, 15.34], [-8.516, 2.184, 16.066], [-4.958, 3.613, 16.062], [-6.064, -4.011, 16.063], [-1.396, 5.051, 16.061], [-4.413, 7.409, 16.069], [-5.508, -0.216, 16.068], [-1.939, 1.227, 16.087], [-7.43, -5.752, 17.129], [-5.79, 5.672, 17.099], [-6.887, -1.948, 17.107], [-2.213, 7.102, 17.111], [-3.31, -0.528, 17.137], [-6.328, 1.856, 17.102], [-2.762, 3.299, 17.112], [-8.527, 2.18, 18.512], [-4.96, 3.617, 18.502], [-6.058, -4.007, 18.518], [-1.382, 5.042, 18.51], [-4.412, 7.405, 18.528], [-5.506, -0.205, 18.511], [-1.94, 1.234, 18.52], [-7.441, -5.754, 19.564], [-5.79, 5.67, 19.564], [-6.877, -1.949, 19.552], [-2.208, 7.102, 19.558], [-3.309, -0.523, 19.573], [-6.324, 1.866, 19.542], [-2.755, 3.308, 19.553], [-7.17, 3.914, 20.284], [-3.59, 5.378, 20.291], [-4.681, -2.272, 20.306], [-7.692, 0.122, 20.284], [-1.12, -0.849, 20.298], [-4.124, 1.559, 20.286], [-8.253, -3.682, 20.309], [-8.548, 2.162, 21.065], [-4.965, 3.633, 21.025], [-6.055, -4.028, 21.083], [-1.388, 5.066, 21.053], [-4.421, 7.421, 21.142], [-5.482, -0.198, 21.039], [-1.925, 1.213, 21.042]]}, "structure_relaxed_in_r2scan": {"lattice_angstrom": [[-1.923, 9.993, 0.0], [-7.693, -6.662, 0.0], [-2.89, -2.425, 38.654]], "species": ["Ga", "Ga", "Ga", "Ga", "Ga", "Ga", "Ga", "Ga", "Ga", "Ga", "Ga", "Ga", "Ga", "Ga", "Ni", "Ni", "Ni", "Ni", "Ni", "Ni", "Ni", "Si", "Si", "Si", "Si", "Si", "Si", "Si", "Ni", "Si", "Si", "Si", "Si", "Si", "Si", "Si", "Si", "Si", "Si", "Si", "Si", "Si", "Si", "Si", "Si", "Si", "Si", "Si", "Si", "Si", "Si", "Si", "Si", "Si", "Si", "Si", "Si", "Si", "Si", "Si", "Si", "Si", "Si", "Si", "Si", "Si", "Si", "Si", "Si", "Si", "Si", "Si", "Si", "Si", "Si", "Si", "Si", "Si", "Si", "Si", "Si", "Si", "Si", "Si", "Si", "Si", "Si", "Si", "Si", "Si", "Si", "Si", "Si", "Si", "Si", "Si", "Si", "Si", "Si", "Si", "Si", "Si", "Si", "Si", "Si", "Si", "Si", "Si", "Si", "Si", "Si", "Si", "Si", "Si", "Si", "Si", "Si", "Si", "Si", "Si", "Si", "Si", "Si", "Si", "Si", "Si", "Si", "Ni", "Ni", "Si", "Si", "Si", "Si", "Si", "Si", "Si", "Ni", "Ni", "Ni", "Ni", "Ni", "Ni", "Ni", "Ga", "Ga", "Ga", "Ga", "Ga", "Ga", "Ga", "Ga", "Ga", "Ga", "Ga", "Ga", "Ga", "Ga", "Ni", "Ni", "Ni", "Ni", "Ni", "Ni", "Ni", "Ga", "Ga", "Ga", "Ga", "Ga", "Ga", "Ga", "Ni", "Ni", "Ni", "Ni", "Ni", "Ni", "Ni", "Ga", "Ga", "Ga", "Ga", "Ga", "Ga", "Ga", "Ga", "Ga", "Ga", "Ga", "Ga", "Ga", "Ga", "Ni", "Ni", "Ni", "Ni", "Ni", "Ni", "Ni", "Ga", "Ga", "Ga", "Ga", "Ga", "Ga", "Ga", "Ni", "Ni", "Ni", "Ni", "Ni", "Ni", "Ni"], "cartesian_positions_angstrom": [[-7.558, -0.908, -16.608], [-3.436, 4.307, -16.597], [-3.976, 0.501, -16.597], [-4.505, -3.348, -16.532], [-2.905, 8.108, -16.522], [-7.05, 2.861, -16.514], [-0.423, 1.917, -16.505], [-6.705, -2.998, -15.18], [-2.056, 6.05, -15.134], [-2.574, 2.292, -15.086], [-5.634, 4.549, -15.061], [-6.171, 0.858, -15.063], [-3.166, -1.602, -15.043], [-9.246, 3.196, -14.984], [-3.956, 0.512, -14.231], [-7.522, -0.926, -14.22], [-3.416, 4.313, -14.164], [-4.51, -3.398, -13.954], [-2.937, 8.098, -13.923], [-7.042, 2.852, -13.869], [-0.455, 1.986, -13.868], [-5.328, -1.179, -13.61], [-1.845, 0.204, -13.581], [-8.426, 1.061, -13.584], [-4.728, 2.546, -13.563], [-4.26, 6.289, -13.572], [-5.934, -5.074, -13.562], [-1.278, 4.219, -13.401], [-6.706, -2.916, -12.78], [-5.757, 5.69, -11.554], [-7.617, 2.316, -11.553], [-1.759, -1.136, -11.524], [-7.834, -4.494, -11.496], [-3.917, 2.19, -11.349], [-1.822, 5.439, -11.348], [-5.764, -1.11, -11.284], [-3.754, 6.639, -10.663], [-3.754, -0.071, -10.62], [-5.754, 3.436, -10.628], [-7.667, 0.065, -10.61], [-9.532, 3.329, -10.626], [-5.784, -3.362, -10.604], [-1.983, 3.257, -10.507], [-3.834, 6.669, -8.275], [-3.826, -0.009, -8.257], [-5.78, 3.382, -8.259], [-9.593, 3.335, -8.261], [-7.682, 0.042, -8.25], [-5.802, -3.327, -8.244], [-1.94, 3.305, -8.179], [-5.748, 1.138, -7.479], [-3.848, -2.228, -7.474], [-7.709, -2.194, -7.468], [-1.919, 7.782, -7.463], [-3.852, 4.459, -7.456], [-7.698, 4.455, -7.447], [-1.91, 1.083, -7.445], [-7.693, -2.221, -5.104], [-1.923, 7.773, -5.104], [-5.77, 1.11, -5.104], [-7.693, 4.442, -5.104], [-1.923, 1.11, -5.104], [-3.846, 4.442, -5.104], [-3.846, -2.221, -5.104], [-5.77, -1.11, -4.318], [-7.693, 2.221, -4.318], [-3.846, 2.221, -4.318], [-5.77, 5.552, -4.318], [-7.693, -4.442, -4.318], [-1.923, 5.552, -4.318], [-1.923, -1.11, -4.318], [-5.77, -1.11, -1.963], [-7.693, 2.221, -1.963], [-3.846, 2.221, -1.963], [-5.77, 5.552, -1.963], [-7.693, -4.442, -1.963], [-1.923, 5.552, -1.963], [-1.923, -1.11, -1.963], [-3.846, 0.0, -1.178], [-5.77, 3.331, -1.178], [-1.923, 3.331, -1.178], [-3.846, 6.662, -1.178], [-5.77, -3.331, -1.178], [-7.693, 0.0, -1.178], [-1.923, 9.993, -1.178], [-3.846, 0.0, 1.178], [-5.77, 3.331, 1.178], [-1.923, 3.331, 1.178], [-3.846, 6.662, 1.178], [-5.77, -3.331, 1.178], [-7.693, 0.0, 1.178], [-1.923, 9.993, 1.178], [-1.923, 1.11, 1.963], [-3.846, 4.442, 1.963], [-7.693, -2.221, 1.963], [-1.923, 7.773, 1.963], [-3.846, -2.221, 1.963], [-5.77, 1.11, 1.963], [-7.693, 4.442, 1.963], [-1.923, 1.11, 4.318], [-3.846, 4.442, 4.318], [-7.693, -2.221, 4.318], [-1.923, 7.773, 4.318], [-3.846, -2.221, 4.318], [-5.77, 1.11, 4.318], [-7.693, 4.442, 4.318], [-7.693, -4.442, 5.104], [-1.923, 5.552, 5.104], [-5.77, -1.11, 5.104], [-7.693, 2.221, 5.104], [-1.923, -1.11, 5.104], [-3.846, 2.221, 5.104], [-5.77, 5.552, 5.104], [-7.567, 2.2, 7.453], [-5.848, -1.175, 7.449], [-5.794, 5.561, 7.494], [-1.975, 5.61, 7.467], [-3.805, 2.336, 7.466], [-7.669, -4.484, 7.485], [-2.016, -1.156, 7.459], [-1.91, 9.822, 8.058], [-3.966, 0.083, 8.019], [-7.712, -0.001, 8.218], [-1.818, 3.398, 8.259], [-5.696, 3.408, 8.432], [-3.928, 6.655, 8.417], [-5.766, -3.394, 8.434], [-7.454, -5.662, 9.886], [-3.316, -0.515, 9.996], [-1.092, -0.773, 10.455], [-0.772, 3.032, 10.431], [-4.112, 1.504, 10.545], [-4.7, -2.213, 10.5], [-7.201, 3.934, 10.489], [-3.553, 5.332, 10.507], [-7.704, 0.133, 10.571], [-5.004, 3.567, 10.76], [-4.382, 7.39, 10.873], [-6.091, -3.909, 10.809], [-1.42, 5.053, 11.168], [-8.573, 2.239, 11.118], [-5.494, -0.185, 11.192], [-1.944, 1.219, 11.177], [-5.799, 5.653, 11.929], [-2.235, 7.128, 12.019], [-6.92, -1.945, 12.018], [-6.363, 1.885, 12.015], [-2.82, 3.284, 12.064], [-7.465, -5.711, 12.247], [-3.304, -0.526, 12.317], [-4.986, 3.611, 13.49], [-6.043, -3.96, 13.487], [-4.397, 7.374, 13.512], [-1.409, 5.04, 13.561], [-8.537, 2.185, 13.561], [-5.534, -0.195, 13.586], [-1.958, 1.26, 13.616], [-7.42, -5.718, 14.623], [-5.796, 5.665, 14.473], [-6.891, -1.95, 14.551], [-2.226, 7.108, 14.552], [-3.308, -0.538, 14.663], [-6.336, 1.883, 14.538], [-2.803, 3.308, 14.568], [-7.15, 3.94, 15.332], [-3.607, 5.365, 15.323], [-4.69, -2.28, 15.329], [-7.712, 0.125, 15.311], [-1.1, -0.824, 15.345], [-4.149, 1.548, 15.342], [-8.281, -3.67, 15.339], [-8.52, 2.183, 16.074], [-4.966, 3.62, 16.072], [-6.065, -3.998, 16.072], [-1.399, 5.053, 16.071], [-4.407, 7.412, 16.082], [-5.526, -0.203, 16.084], [-1.946, 1.236, 16.096], [-7.433, -5.743, 17.131], [-5.793, 5.68, 17.106], [-6.893, -1.943, 17.117], [-2.214, 7.103, 17.118], [-3.318, -0.522, 17.141], [-6.335, 1.866, 17.112], [-2.77, 3.304, 17.119], [-8.529, 2.184, 18.528], [-4.968, 3.626, 18.516], [-6.06, -3.998, 18.529], [-1.392, 5.051, 18.523], [-4.41, 7.41, 18.538], [-5.512, -0.194, 18.529], [-1.94, 1.239, 18.531], [-7.441, -5.749, 19.574], [-5.797, 5.677, 19.574], [-6.89, -1.943, 19.57], [-2.209, 7.109, 19.575], [-3.312, -0.518, 19.583], [-6.327, 1.873, 19.562], [-2.765, 3.309, 19.566], [-7.171, 3.917, 20.312], [-3.592, 5.384, 20.308], [-4.69, -2.263, 20.32], [-7.692, 0.13, 20.312], [-1.121, -0.841, 20.318], [-4.126, 1.562, 20.309], [-8.258, -3.676, 20.32], [-8.552, 2.167, 21.097], [-4.962, 3.641, 21.042], [-6.061, -4.022, 21.097], [-1.388, 5.071, 21.073], [-4.431, 7.43, 21.148], [-5.481, -0.187, 21.063], [-1.921, 1.225, 21.073]]}}], "notes_on_the_results": {"notes": ["the search could add or remove atoms at the chemical potentials given, as if from a reservoir, and the interface energy includes what that gained; had the two crystals been their only source, with pure elements left over, the same cells would give 1.08 J/m², or less if those elements reacted in turn"]}, "run_times": ["structure search with the learned potential PET-MAD, 3 runs (82 to 213 atoms): 527 to 1,785 s each on 16 vCPUs (AMD EPYC).", "r²SCAN relaxation in our DFT code, 3 runs (82 to 213 atoms): 54 to 232 s each on 16 vCPUs (Intel Xeon).", "r²SCAN single point in our DFT code (99 atoms): 654 s on 16 vCPUs (Intel Xeon).", "r²SCAN single point in our DFT code (82 atoms): 153 s on 16 vCPUs (AMD EPYC).", "r²SCAN single point in our DFT code (213 atoms): 195 s on 60 vCPUs (AMD EPYC)."]}